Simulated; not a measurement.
{"film": "amorphous In–Zn oxide (In:Zn = 5:1)", "defect": "one added H", "series": "Added H atoms in amorphous In–Zn oxide (In:Zn = 5:1), from site to site", "method": "Plane-wave PAW DFT in our DFT code, at the one k-point (¼, ¼, ¼) and at the film's own fixed lattice. r²SCAN found the structures, with the middle of a smooth cutoff at 330 eV in the searches and then at 540 eV. HSE06, DD-PBE0 and HISS are single points at those structures, at 510 eV. DD-PBE0 has 1/ε∞ = 0.244 of exact exchange, by the film's calculated ε∞, and HISS is a double range-separated hybrid. An even number of electrons was relaxed without spin, and then tested for a lower magnetic state in r²SCAN, but in the hybrids only at saddles with a narrow gap. \"HSE06, relaxed\" is no single point, but has each structure converged again in HSE06. At each charge DFT relaxed starting structures about the site, and for a full shell that stayed there a learned potential proposed more. The lowest form at the site was taken, which needn't be the lowest in the cell. Where hops were searched, it then settled, step by step, into any lower minimum that it reaches with its electrons kept, either over less than 0.2 eV or, if that minimum is no hop away, by a way no higher than its lowest hop. Values are for the settled form unless they say otherwise. H was searched throughout one sphere, of radius 3.5 Å about an O, so its forms lie at different places. At +1 it's a hydroxyl. At −1 it was searched as H⁻ on metal, and separately as a hydroxyl beside two electrons that metals trap within 4.2 Å of the H, and a level takes the lower of those in each method unless it says otherwise. That second search mostly began by drawing two metals together as the O between them made way. It had no learned potential, hops or settling, so how fast its form arises is unknown, and charge 0 wasn't started from it. A formation energy has the Fermi level at the conduction edge, counts O from ½O₂ and H from ½H₂ at rest, and has Kumagai and Oba's correction for a charge's images. A level (q/q′) is the Fermi level at which those charges tie. Levels are counted from the same method's conduction edge in the perfect cell, with its atoms at rest, so a negative one is in the gap and a positive one in the band. That edge is at Γ, from a 2×2×2 mesh. Electrons that spread over more than a quarter of the atoms are the band's, and give no value. Atoms' shares and charges, lengths and harmonic wavenumbers are r²SCAN's. A free energy adds the ideal gas and three modes for each atom that comes or goes, and no other change in the film's vibrations or edges. To see whether the glass itself had relaxed, each full shell's form was undone, with any missing O put back in the best of up to 25 holes. A form one hop away wasn't, and may include such a gain. It's the end of one of the lowest few hops, and others may end lower. In, Ga and Zn count as bonded to O within 2.65, 2.35 and 2.5 Å, and to H within 2.45, 2.2 and 2.25. A bond to O is broken or made if it passes that by 0.15 Å on both sides. Coordinates are in Å from the O, the vacant site, the H or the middle of two H.", "film's_making": "The film is modelled by 7 cubic, periodic and stoichiometric cells of 174 atoms, with no surface and no hydrogen of their own. A learned potential cooled each from a melt, at 30 K/ps from 1,900 to 700 K, at no pressure. Most compositions were cooled more slowly, but those like this one then tend to crystallise. 1 more of this film's cells was dropped for beginning to crystallise. r²SCAN relaxed the cells to zero pressure, though a cube keeps a shear stress of about 1 GPa, and aged them: it put a vacancy (neutral, and +2) or a proton at each O, or a hydride beside each metal atom, relaxed, undid that and relaxed again, and kept any form that was over 0.04 eV lower with no O–O or metal–metal bond. A wider search can still find lower ones. A sputtered or ALD film isn't made so, and its structure may differ.", "known_errors": "At 34 sites r²SCAN's search was repeated with twice the effort and another seed. Of their 60 forms, 49 kept their energy within 0.05 eV. Seven came out lower, by up to 0.4 eV (about 30% of r²SCAN's gap), and four higher, by up to 0.75. Forms in five compositions were relaxed again in cells eight times as large, in r²SCAN at the lower cutoff and with no new search. Some bare vacancies then gave their electrons to the band, and fell by 0.4 to 1.5 eV (30% of r²SCAN's gap or more), so the small cell can hold forms that a film wouldn't. They were all three neutral ones whose filled level lay within 0.3 eV of the conduction edge, three of 13 from there to 0.7, and seven of nine at +1 within 0.6, but none of 13 deeper forms. With electrons kept at the defect, 39 levels moved by 0.05 eV (root mean square; 4% of that gap), and 81 formation energies by 0.06, but 20 others, in which more than five atoms move over 0.5 Å, by 0.18 (15%). At the same structures, 16 r²SCAN levels differed in VASP by 0.04 eV, and 40 formation energies by 0.07 (root mean squares; 3 and 5% of the gap). From each method's conduction edge, 29 levels lay on average 0.57 eV higher in r²SCAN than in the RPA with G₀W₀'s edge, and 0.40 higher in HSE06 (19 and 14% of G₀W₀'s gap). DD-PBE0's and HISS's differed from the RPA's by 2 and 5% of it (root mean squares), though their gaps are 17% wider. Those tests were made before the hydroxyl was searched at −1. With about twice the starts its energy stayed within 0.05 eV at 17 of 24 sites, fell at six, by up to 0.3 eV (about 25% of r²SCAN's gap), and rose at one, by 0.4. A site then also starts from the whole cell's other minima, which lowered about one in eight, by a median of 0.3 eV and up to 1.2. Others may be missed by as much. In cells eight times as large, 20 forms with two electrons trapped beside one H were relaxed again too. Five of the nine whose filled level lay over r²SCAN's conduction edge or within 0.3 eV of it gave them to the band, but none of 11 deeper ones. With their electrons kept, their levels moved by 0.05 eV (root mean square; 3% of r²SCAN's gap). With the hydroxyl, 13 r²SCAN levels differed in VASP by 0.02 eV (2% of the gap), and 11 lay on average 0.57 eV over the RPA's, HSE06's 0.36 over, DD-PBE0's 0.04 under and HISS's 0.06 over (19, 12, 1 and 2% of G₀W₀'s gap). The correction for images puts its whole charge at the H, which by a model of two point charges lowers its level by about 0.02 eV.", "lab_check": "We found no measured thermodynamic level or formation energy of this defect in an amorphous film, so those and their trends with composition are unchecked. r²SCAN and HSE06 make H a shallow donor in crystalline ZnO, In₂O₃ and β-Ga₂O₃, as H or muonium is observed to be, while DD-PBE0 and HISS put its (+1/−1) level 0.3 eV under β-Ga₂O₃'s conduction edge. In dense amorphous InGaZnO₄ each method makes the lowest H⁺ stabler than the lowest H⁻ up to the conduction edge, in all eight cells, and in HSE06 no neutral atom was stable at any of 58 sites, as measured carriers and muons imply. A hydroxyl beside two trapped electrons, which was searched after that check, is stabler than the cell's lowest H⁺ at the edge in one of them in DD-PBE0 and HISS, and in none in r²SCAN or HSE06. With no bar set, H⁻'s filled level there (at the 50 or so sites where it stood out from the valence band) was on average 27% shallower in HSE06 than a measured state that grows with H but may be OH's, and 3 to 6% deeper in HISS and DD-PBE0. Five of hydrogen's harmonic wavenumbers in crystalline ZnO and In₂O₃ were 5.3% from measured ones in r²SCAN (root mean square, with the stretches' anharmonicity taken out), which just misses our bar of 5%. HSE06's gap of amorphous InGaZnO₄ is 21% under measured ones, and DD-PBE0's and HISS's are 8 to 9% over.", "cell": {"atoms": "In60 Zn12 O102", "side_Å": 13.31, "film's_density_g/cm³": 6.63}, "site": "cell 2, site 84, an O that was chosen at random, apart from its cell's others", "cell's_gap_eV": {"r²SCAN": 0.89, "HSE06": 1.91, "DD-PBE0": 2.54, "HISS": 2.81, "HSE06, relaxed": 1.98}, "calculated_static_permittivity_in_the_correction": 15.4, "charges": [{"charge": "+1", "starting_structures": "55, of which 13 went to another place or bonding", "hydrogen_is": "a hydroxyl", "hydrogen": [{"nearest_O_Å": 1.001, "next_O_Å": 1.68, "between_those_O_Å": 2.67, "nearest_O's_metals": "In at 2.14 Å (5 O), In at 2.22 Å (6 O), In at 2.33 Å (5 O)", "Bader_charge_e": 0.61}], "from_the_chosen_site_Å": 3.3, "film's_change": {"furthest_move": "O by 0.67 Å", "move_over_0.5_Å": "3 O", "bonds_broken": "2 In–O", "bonds_made": "2 In–O"}, "atoms_within_3.5_Å_xyz": "H 0.00 0.00 0.00; O 0.52 0.31 -0.80; O -0.72 -0.69 1.35; In 2.40 -0.62 -0.38; In 0.05 2.48 -0.93; In -1.85 -1.98 0.15; O -1.94 2.00 0.04; O 2.31 0.40 1.56; In -0.40 -0.42 -2.82; O 1.50 -2.34 0.80; O -1.10 -2.12 -1.80; In -2.25 0.65 1.86; In 0.94 -1.35 2.55; O -1.29 1.41 -2.52; In 1.00 1.93 2.45; O -3.34 -0.43 0.19; O 1.06 3.19 0.79", "H's_wavenumbers_cm⁻¹": [2997, 1132, 1066], "formation_energy_eV": {"r²SCAN": -1.04, "HSE06": -0.87, "DD-PBE0": -0.59, "HISS": -0.48, "HSE06, relaxed": -0.81}, "of_which_the_images'_correction_in_r²SCAN_eV": 0.07, "to_add_for_a_free_energy_eV": {"for its H, against 0.05 bar of H₂": {"100 °C": 0.44}}}, {"charge": "0", "searched_without": "any start from the hydroxyl beside trapped electrons, which with one electron may be a form too, and the lowest", "starting_structures": "3, of which 3 gave electrons to the conduction band", "no_form": "r²SCAN found none here, and the hybrids weren't tried."}, {"charge": "−1", "searched_as": "H⁻ on metal", "starting_structures": "45, of which 3 went to another place or bonding and 17 gave electrons to the conduction band", "hydrogen_is": "H on metal", "hydrogen": [{"nearest_O_Å": 2.459, "its_metals": "In at 1.98 Å (5 O), In at 2.02 Å (5 O)", "Bader_charge_e": -0.48}], "from_the_chosen_site_Å": 3.19, "film's_change": {"furthest_move": "O by 1.17 Å", "move_over_0.5_Å": "3 O", "bonds_broken": "1 In–O", "bonds_made": "2 In–O and 1 Zn–O"}, "atoms_within_3.5_Å_xyz": "H 0.00 0.00 0.00; In -1.46 -1.30 0.33; In 2.01 0.02 -0.19; O 1.18 1.40 -1.64; O -0.92 -1.63 -1.70; O -0.94 -0.57 2.29; O 1.56 -1.83 1.16; In -0.21 0.12 -2.69; O 2.12 0.94 1.78; O -1.68 2.49 0.27; In 0.30 3.04 -0.65; O -3.10 0.12 0.48; In 1.07 -0.79 2.90; In -2.12 1.17 2.19; O -1.54 1.70 -2.56", "H's_wavenumbers_cm⁻¹": [1242, 816, 714], "highest_filled_Kohn–Sham_level_with_over_8%_on_H,_where_near_or_over_the_valence_edge_eV": {"HSE06": -1.6, "DD-PBE0": -2.23, "HISS": -2.39, "HSE06, relaxed": -1.64}, "formation_energy_eV": {"r²SCAN": 1.97, "HSE06": 1.88, "DD-PBE0": 1.6, "HISS": 1.54, "HSE06, relaxed": 1.86}, "of_which_the_images'_correction_in_r²SCAN_eV": 0.06, "to_add_for_a_free_energy_eV": {"for its H, against 0.05 bar of H₂": {"100 °C": 0.29}}}, {"charge": "−1", "searched_as": "a hydroxyl beside two trapped electrons", "starting_structures": "92, of which 74 gave electrons to the conduction band, 4 trapped their charge elsewhere in the film and 4 went to another place or bonding", "hydrogen_is": "a hydroxyl", "hydrogen": [{"nearest_O_Å": 1.048, "next_O_Å": 1.34, "between_those_O_Å": 2.39, "nearest_O's_metals": "In at 2.17 Å (6 O), In at 2.17 Å (5 O), In at 2.18 Å (5 O)", "Bader_charge_e": 0.65}], "trapped_electrons": {"of_the_highest_filled_level": "In with 4 O has 18% (and gains 0.62 e), In with 5 O has 13% (and gains 0.41 e)", "closest_of_those_metals": "In–In at 3.08 Å, against 3.79 in the perfect film"}, "from_the_chosen_site_Å": 3.28, "film's_change": {"furthest_move": "O by 2.91 Å", "move_over_0.5_Å": "8 O and 2 In", "bonds_broken": "9 In–O", "bonds_made": "5 In–O and 2 Zn–O"}, "atoms_within_3.5_Å_xyz": "H 0.00 0.00 0.00; O -0.02 0.02 -1.05; O 0.08 0.12 1.34; In 1.74 1.08 -1.72; In -1.34 1.66 1.82; In 0.37 -1.84 -2.13; In -1.54 1.17 -2.08; In 1.81 1.07 1.97; In -0.37 -1.38 2.68; O -2.03 2.26 -0.19; O 2.42 -0.93 -1.63; O 0.51 2.80 1.59; O 0.25 2.62 -1.94; O 2.54 2.10 -0.11; O -2.93 -0.31 -1.53", "H's_wavenumbers_cm⁻¹": [2147, 1217, 1208], "trapped_electrons'_Kohn–Sham_level_eV": {"r²SCAN": -0.31, "HSE06": -0.82, "DD-PBE0": -1.43, "HISS": -1.32, "HSE06, relaxed": -0.95}, "formation_energy_eV": {"r²SCAN": 1.66, "HSE06": 1.43, "DD-PBE0": 1.15, "HISS": 1.26, "HSE06, relaxed": 1.38}, "of_which_the_images'_correction_in_r²SCAN_eV": 0.05, "relaxed_at_+1,_in_r²SCAN_at_the_lower_cutoff": {"over_the_form_given_at_+1_eV": 2.08, "film's_furthest_atom_from_its_first_place_Å": 2.99}}], "level_(+1/−1)_from_the_conduction_edge_eV": {"r²SCAN": 1.35, "HSE06": 1.15, "DD-PBE0": 0.87, "HISS": 0.87, "HSE06, relaxed": 1.09}, "that_level_with_each_form_at_−1_eV": {"searched as H⁻ on metal": {"r²SCAN": 1.5, "HSE06": 1.38, "DD-PBE0": 1.1, "HISS": 1.01, "HSE06, relaxed": 1.33}, "searched as a hydroxyl beside two trapped electrons": {"r²SCAN": 1.35, "HSE06": 1.15, "DD-PBE0": 0.87, "HISS": 0.87, "HSE06, relaxed": 1.09}}, "stable_charge_at_the_conduction_edge,_before_any_hop": {"r²SCAN": "+1", "HSE06": "+1", "DD-PBE0": "+1", "HISS": "+1", "HSE06, relaxed": "+1"}, "those_methods_agree_on_it": true, "repeats": [{"method": "r²SCAN in VASP 6.6.1, with its usual PAW potentials (In_d, Ga_d, Zn, O and H), at 600 eV and at the same k-point and structures. Where a filled level lies within 0.5 eV of the conduction edge, the lower of a singlet and a triplet is taken. A charged cell's PBEsol start warns of BRMIX, as it begins from neutral atoms. The gases, the alignment, the gap and the edge are VASP's own, the last two from a run at Γ alone.", "cell's_gap_eV": 0.88, "formation_energy_by_charge,_with_the_first_form_at_−1_eV": {"+1": -1.03, "−1": 1.97}, "level_(+1/−1)_with_the_first_form_at_−1,_from_the_conduction_edge_eV": 1.5}], "notes": ["In the first form at −1, the film doesn't go back once the defect is undone, but in r²SCAN stays 0.06 eV over where it began.", "In the second form at −1, the film doesn't go back once the defect is undone, but in r²SCAN stays 2.04 eV over where it began."], "note_on_the_runs": "A run of rough relaxations has up to four, with the time of all and the steps of the longest.", "run_times": ["rough r²SCAN relaxations of a search, in our DFT code, 29 runs (174 to 175 atoms): 39 to 570 s each on 8 vCPUs (AMD EPYC, Intel Xeon).", "relaxations with a learned potential, and not DFT, 2 runs (175 atoms): 5 to 7 s each on one shared H100.", "rough r²SCAN relaxations of a search, in our DFT code, 30 runs (174 to 175 atoms): 112 to 2,381 s each on 4 vCPUs (AMD EPYC, Intel Xeon).", "r²SCAN relaxation and single point, in our DFT code, 7 runs (174 to 175 atoms): 211 to 656 s each on 8 vCPUs (AMD EPYC, Intel Xeon).", "single points in HSE06, DD-PBE0, HISS, with the search for lower states, in our DFT code, 3 runs (175 atoms): 41 to 59 s each on one H100.", "HSE06 relaxation and single point, in our DFT code, 3 runs (175 atoms): 25 to 26 s each on one H100.", "r²SCAN force constants by finite differences, in our DFT code, 3 runs (175 atoms): 226 to 808 s each on 8 vCPUs (AMD EPYC, Intel Xeon).", "the molecule H₂ in each method, in our DFT code (2 atoms): 63 s on one H200.", "single points in HSE06, DD-PBE0, HISS, with the search for lower states, in our DFT code (174 atoms): 1,539 s on 16 vCPUs (Intel Xeon).", "HSE06 relaxation and single point, in our DFT code (174 atoms): 1,966 s on 16 vCPUs (Intel Xeon).", "single points in r²SCAN, HSE06, DD-PBE0, HISS, with the search for lower states, in our DFT code (174 atoms): 3,506 s on 32 vCPUs (AMD EPYC).", "single points in HSE06, with the search for lower states, in our DFT code (174 atoms): 49 s on one H100."]}